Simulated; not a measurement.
{"formula": "Mg3FeRh4", "space_group": "Pmmm", "property": "magnetic ground state among collinear orders", "method": {"name": "r²SCAN", "program": "dft", "known_error": "On metals of V to Ni other than oxides and halides in our tests, it told rightly whether a magnet has a net moment or is an antiferromagnet in 82 of 96, made strong magnets' net moments 14% too large on average, and gave moments to 13 of 22 that have no magnetic order. Its competing phases and elements may have used one too. Put on one zero, their energies agreed within 0.13 meV per atom in nine of ten, but about one magnetic run in fifty ended in another state."}, "notes": ["The moments are spins alone, and a site's is that within a sphere whose radius is about 0.4 of its atom's shortest bond.", "A label such as Rh2 counts that element's sites, in the structure's order.", "r²SCAN puts the magnetic metals Cr, Fe and Co too low in energy beside many of their compounds, so one that has been made can seem unstable, most of all where that element is among its competing phases.", "r²SCAN can give a metal moments that are too large, or that the real one lacks, and can choose the wrong order."], "caution": "Some of these results are doubtful; see the notes after them.", "values": {"magnetic_order": "antiferromagnetic", "kind_of_order_is_decided_in_this_method": true, "net_moment_μB_per_formula_unit": 0.0, "site_moments_μB": {"Fe": [3.43, -3.43], "Rh2": [0.6, -0.6], "Rh3": [0.45, -0.45]}, "list_of_orders": [{"order": "the ground state's order (spins opposed in none of the Fe–Fe pairs at 3.07 Å, none at 4.33 Å and all at 8.65 Å)", "energy_meV_per_magnetic_atom": -71}, {"order": "parallel spins", "energy_meV_per_magnetic_atom": 0}, {"order": "spins opposed in none of the Fe–Fe pairs at 3.07 Å, all at 4.33 Å and none at 8.65 Å", "energy_meV_per_magnetic_atom": 0.6}, {"order": "spins opposed in none of the Fe–Fe pairs at 3.07 Å, all at 4.33 Å and all at 8.65 Å", "energy_meV_per_magnetic_atom": 4.6}, {"order": "spins opposed in all of the Fe–Fe pairs at 3.07 Å, none at 4.33 Å and none at 8.65 Å", "energy_meV_per_magnetic_atom": 64}]}, "structure": {"cell": {"a": 3.059, "b": 4.332, "c": 8.66}, "sites": [["Mg", "1a", 0, 0, 0], ["Mg", "2r", 0, 0.5, 0.2503], ["Fe", "1c", 0, 0, 0.5], ["Rh", "1f", 0.5, 0.5, 0], ["Rh", "1h", 0.5, 0.5, 0.5], ["Rh", "2s", 0.5, 0, 0.2637]], "relaxed_in": "r²SCAN", "starting_structure": "a calculated one from the Alexandria database"}, "ground_state": {"method": "r²SCAN", "program": "dft", "energy_above_hull_meV_per_atom": 6}, "notes_on_the_results": {"notes": ["By their coarse meshes of k-points, the list's energies can be several meV off.", "Spins are parallel out to 7.50 Å, and opposed in half of the Fe–Fe pairs at 8.66 Å and in 2/5 at 9.18 Å. The spins form alternating (001) layers, 8.7 Å apart.", "This is the lowest state found from 12 collinear starts. The list's distances and energies, per Fe, are from rougher runs with fewer k-points, on the structure relaxed from parallel spins. With the two compared states relaxed and with the full k-points, this state lies 67 meV per Fe below parallel spins. The list leaves out further states, from +17.4 up."]}}